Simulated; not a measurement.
{"formula": "Sr2ZnWO6", "space_group": "P2_1/c", "property": "Seebeck coefficient against doping and temperature", "of": {"carriers": "holes"}, "method": {"name": "Boltzmann equation at a constant relaxation time, on HSE06's bands with spin–orbit coupling, as our own script fitted them to its levels and r²SCAN's", "program": "The DFT code and BoltzTraP2 26.3.1", "known_error": "In our only tests with gaps over 1 eV in r²SCAN, on three oxides and TiCoSb, whose gaps reach 2.2 eV, it fell short of all 14 measured coefficients, typically by a third."}, "notes": ["BoltzTraP2 interpolated the bands from 358 k-points that symmetry leaves distinct, and misses further points near the edges by about 2 meV.", "Each mass is that of one parabolic band with as many holes and the same conductivity or Seebeck coefficient.", "The values without an axis are for grains of all orientations side by side. In so low a symmetry the axes are the conductivity's principal ones, which are found anew at each doping and temperature.", "While one sign of carrier conducts, the coefficient depends on how the relaxation time changes with energy, and not on its length. The second set of values has scattering in proportion to the density of states, which in doped crystals missed measurements by more, nearly always falling short, and sometimes had the wrong sign.", "Doping only moves the Fermi level in the static crystal's bands, which is crude at 10²¹ per cm³. Phonon drag and polarons are left out, and whether the crystal can be so doped or so heated isn't calculated.", "The remaining notes are on the crystal's structure and ground state.", "In a wide-gap oxide of Ti, V, Nb, Ta, Mo or W, the gap in r²SCAN is typically 0 to 15% below the measured edge of absorption, by our tests.", "With spin–orbit coupling a gap in r²SCAN is usually too narrow, so it needn't be nearer the real one than the gap without."], "caution": "Some of these results are doubtful; see the notes after them.", "structure": {"cell": {"a": 5.627, "b": 5.607, "c": 9.713, "beta": 125.35}, "sites": [["Sr", "4e", 0.2524, 0.017, 0.7495], ["Zn", "2a", 0, 0, 0], ["W", "2d", 0.5, 0, 0.5], ["O", "4e", 0.2077, 0.0063, 0.2609], ["O", "4e", 0.2666, 0.7173, 0.0273], ["O", "4e", 0.3125, 0.2373, 0.0279]], "relaxed_in": "r²SCAN", "starting_structure": "a measured one from the Crystallography Open Database"}, "values": {"net_doping_per_cm3": [1e+18, 1e+19, 1e+20, 1e+21], "seebeck_coefficient_microvolt_per_K": {"300 K": [648, 453, 277, 136], "600 K": [783, 585, 389, 203], "900 K": [834, 635, 437, 243]}, "seebeck_coefficient_with_scattering_by_density_of_states_microvolt_per_K": {"300 K": [473, 279, 113, 37], "600 K": [644, 446, 254, 100], "900 K": [732, 533, 337, 157]}, "seebeck_coefficient_by_axis_microvolt_per_K": {"best conducting": {"300 K": [639, 444, 266, 126], "600 K": [774, 576, 380, 195], "900 K": [828, 630, 432, 239]}, "second": {"300 K": [657, 462, 284, 141], "600 K": [787, 588, 392, 204], "900 K": [833, 635, 437, 242]}, "third": {"300 K": [652, 457, 283, 145], "600 K": [792, 594, 397, 210], "900 K": [840, 642, 444, 249]}}, "conductivity_over_relaxation_time_1e18_per_ohm_m_s": {"300 K": [0.023, 0.23, 2.2, 18], "600 K": [0.015, 0.15, 1.5, 14], "900 K": [0.011, 0.11, 1.1, 10]}, "conductivity_over_relaxation_time_by_axis_1e18_per_ohm_m_s": {"best conducting": {"300 K": [0.029, 0.29, 2.7, 21], "600 K": [0.018, 0.18, 1.7, 15], "900 K": [0.012, 0.12, 1.2, 11]}, "second": {"300 K": [0.021, 0.21, 2.0, 18], "600 K": [0.015, 0.15, 1.5, 13], "900 K": [0.011, 0.11, 1.1, 10]}, "third": {"300 K": [0.019, 0.19, 1.8, 16], "600 K": [0.014, 0.14, 1.3, 12], "900 K": [0.01, 0.1, 1.0, 9.6]}}, "fermi_level_below_the_valence_band_top_eV": {"300 K": [-0.11, -0.04, 0.02, 0.1], "600 K": [-0.31, -0.2, -0.07, 0.06], "900 K": [-0.55, -0.37, -0.19, -0.01]}, "conductivity_mass_in_electron_masses": {"300 K": [1.2, 1.2, 1.3, 1.5], "600 K": [1.8, 1.8, 1.9, 2.1], "900 K": [2.5, 2.5, 2.5, 2.7]}, "seebeck_mass_in_electron_masses": {"300 K": [3.3, 3.4, 3.9, 5.3], "600 K": [4.7, 4.7, 4.8, 4.9], "900 K": [4.6, 4.6, 4.6, 4.6]}, "highest_power_factor_over_relaxation_time_1e10_W_per_m_K2_s": {"300 K": 34, "600 K": 56, "900 K": 61}, "doping_at_that_power_factor_per_cm3": {"300 K": 1e+21, "600 K": 1e+21, "900 K": 1e+21}, "seebeck_coefficient_at_that_power_factor_microvolt_per_K": {"300 K": 136, "600 K": 203, "900 K": 243}, "gap_of_these_bands_eV": 4.5}, "ground_state": {"method": "r²SCAN", "program": "dft", "energy_above_hull_meV_per_atom": 0, "magnetic_order": "none"}, "notes_on_the_results": {"notes": ["The bands are r²SCAN's, corrected by a fit to HSE06's own levels at 38 k-points. Near the edges the fit misses a point that is left out of it by about 5 meV, on average.", "The bands have a gap of 4.50 eV, against a gap of 3.33 eV in r²SCAN with spin–orbit coupling.", "Within 0.3 eV of their top, the valence bands have maxima at the zone-boundary point k = (0.5, 0, 0) (one valley), at the zone-boundary point k = (0.5, 0, 0) (one valley, 0.03 eV lower), at the zone-boundary point k = (0, 0.5, 0.5) (one valley, 0.04 eV lower), at the zone-boundary point k = (0, 0.5, 0.5) (one valley, 0.06 eV lower) and further off at other points. Here k is in the reciprocal axes of the conventional cell. Valleys with a barrier of under 15 meV between them count as one.", "The highest power factor is sought among the dopings of 10¹⁷ to 10²¹ per cm³ that give the coefficient the carriers' own sign, and leave the Fermi level within 0.5 eV of the gap. At 300, 600 and 900 K it is still rising at one of those limits."]}, "run_times": {"this_property": ["r²SCAN+SOC single point with band energies, 8 runs (20 atoms, 36 k-points): from 16 s (bands at 8 k-points) to 96 s (bands at 88 k-points) on 16 vCPUs (Intel Xeon), summing to 6.4 min.", "Gaussian-process model of a hybrid's correction to the bands, 3 runs: 2 to 3 s each on 4 vCPUs (AMD EPYC), summing to 8 s.", "HSE06+SOC single point with band energies, 3 runs (20 atoms, 18 k-points, light settings): from 2.6 min to 3.9 min (both of those: bands at 9 k-points) on 16 vCPUs (Intel Xeon), summing to 9.9 min.", "BoltzTraP2, band interpolation and Boltzmann transport (20 atoms, 19 bands, 358 irreducible k-points): 6 s on 4 vCPUs (AMD EPYC).", "BoltzTraP2, band interpolation and search for valleys (20 atoms, 19 bands, 358 irreducible k-points): 3 s on 4 vCPUs (AMD EPYC).", "Together these used 4.4 vCPU-hours."]}}